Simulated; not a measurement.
{"formula": "C8H8CuN10O4", "space_group": "P2_1/c", "property": "Bader charges", "method": {"name": "r²SCAN+rVV10, with Bader's analysis of the density", "program": "our DFT code", "known_error": "In our tests on over 100 crystals, our DFT code's and VASP's mean charges of an element differed by 0.01 e in the median, and by about 0.3 e at most, in perchlorates, where our DFT code's match a calculation with all the electrons."}, "notes": ["Sites are numbered by element in the order of the structure's list, and are given only where an element's atoms differ by 0.05 e or more.", "A Bader charge is not an oxidation state: in a salt it's usually smaller, and in an alloy it also counts how the atoms share the space.", "Our own script averages the atoms' charges, and gives any maximum of the density on a bond between two like atoms of a non-metal or metalloid to those atoms.", "The remaining notes are on the crystal's structure and ground state.", "Without a U, the gap in r²SCAN+rVV10 of a compound with moments on an open d shell can be several times too narrow.", "r²SCAN+rVV10 can choose the wrong magnetic order, or give one to a crystal that really has none."], "caution": "The crystal's structure or ground state is in some doubt; see the notes after the results.", "structure": {"cell": {"a": 6.907, "b": 13.568, "c": 6.766, "beta": 98.76}, "sites": [["Cu", "2a", 0, 0, 0], ["C", "4e", -0.0288, 0.2221, 0.0209], ["C", "4e", 0.0845, 0.1968, 0.5038], ["C", "4e", 0.288, 0.5644, 0.2142], ["C", "4e", 0.2553, 0.1695, 0.9668], ["O", "4e", 0.19, 0.5154, 0.8526], ["O", "4e", 0.4048, 0.6176, 0.7652], ["N", "4e", 0.0796, 0.139, -0.0025], ["N", "4e", 0.2119, 0.5346, 0.3442], ["N", "4e", 0.2623, 0.2318, 0.4694], ["N", "4e", 0.3228, 0.5773, 0.8921], ["N", "4e", 0.3866, 0.6046, 0.0852], ["H", "4e", 0.0568, 0.119, 0.5129], ["H", "4e", 0.1787, 0.7176, 0.4545], ["H", "4e", 0.375, 0.123, 0.9411], ["H", "4e", 0.38, 0.1901, 0.4477]], "relaxed_in": "r²SCAN+rVV10", "starting_structure": "a measured one from the Crystallography Open Database"}, "values": {"mean_charges_e": {"Cu": 1.24, "C": 0.91, "O": -0.52, "N": -0.83, "H": 0.23}, "charges_of_unlike_sites_e": {"C1": 0.43, "C2": 0.38, "C3": 1.74, "C4": 1.08, "N1": -1.3, "N2": -1.36, "N3": -1.35, "N4": 0.68, "N5": -0.82, "H1": 0.14, "H2": 0.11, "H3": 0.17, "H4": 0.51}, "mean_basin_volumes_Å3": {"Cu": 10.0, "C": 8.8, "O": 15.7, "N": 13.0, "H": 4.8}}, "ground_state": {"method": "r²SCAN+rVV10", "program": "our DFT code", "energy_above_hull_meV_per_atom": 445, "magnetic_order": "ferromagnetic", "kind_of_order_is_decided_in_this_method": false}, "notes_on_the_results": {"notes": ["The remaining notes are on the crystal's structure and ground state.", "Its volume ends 5% smaller and its cell's c ends 6% shorter than in the measured structure from which it began. The calculation leaves out thermal and zero-point expansion.", "The magnetic order is undecided, since the lowest states are too close to rank with confidence."]}, "run_times": {"this_property": ["Our DFT code, r²SCAN+rVV10 single point with Bader charges (62 atoms, 72 k-points, spin-polarised): 3.9 min on 16 vCPUs (Intel Xeon)."]}}